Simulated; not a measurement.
{"formula": "Sb2SeS2", "space_group": "Pnma", "property": "surface energy and band edges", "of": {"face": "(0 1 0)", "termination": "Sb2SeS2, with Sb2SeS2 at 2.75 Å beneath it as cut"}, "method": {"name": "r²SCAN+rVV10 on a slab, with HSE06 for the band edges that are marked so", "program": "dft", "known_error": "In our tests on ten faces, ionisation energies were on average 0.4 eV off in HSE06 and 0.8 in r²SCAN, and up to 1.1 and 1.7 too low (MgO), and seven faces' affinities 0.3 and 0.4 eV off on average, and up to 0.9 and 1.2; the surface energy is untested."}, "notes": ["The band edges are the crystal's own, and leave out the face's states in the gap.", "The cut breaks 7.8 Sb–S (2.77 to 2.78 Å) bonds per nm², for the two new faces together.", "The slab is bare and stoichiometric. A learned potential (PET-OMat) chose its cut and starting positions, from which r²SCAN+rVV10 relaxed it, with its middle held. A reconstruction may have been missed.", "The values leave out spin–orbit coupling.", "The remaining notes are on the crystal's structure and ground state.", "Without spin–orbit coupling, a narrow gap in r²SCAN+rVV10 of a compound of Sb, Te, Hg or Tl can be too wide as well as too narrow."], "caution": "Some of these results are doubtful; see the notes after them.", "structure": {"cell": {"a": 8.658, "b": 5.49, "c": 11.823}, "sites": [["Sb", "4c", 0.138, 0.25, 0.2345], ["Sb", "4c", 0.1504, 0.25, 0.9054], ["Se", "4c", 0.3411, 0.25, 0.0732], ["S", "4c", 0.3635, 0.25, 0.7662], ["S", "4c", 0.4018, 0.25, 0.3962]], "relaxed_in": "r²SCAN+rVV10", "starting_structure": "a calculated one from the Alexandria database", "slab": {"atoms": 60, "thickness_A": 16.5, "surface_cell": {"a": 8.66, "b": 11.82, "gamma": 90.0}}}, "values": {"surface_energy_J_per_m2": null, "ionisation_energy_eV": 4.59, "electron_affinity_eV": 4.06, "ionisation_energy_hse06_eV": 4.67, "electron_affinity_hse06_eV": 3.93, "gap_at_face_eV": 0.34, "empty_surface_states_below_conduction_bottom_eV": 0.19, "tensile_surface_stress_averaged_over_directions_N_per_m": -0.1, "outer_atoms_move_out_from_slab_middle_A": {"Sb": {"least": 0.06, "greatest": 0.23}, "Se": 0.11, "S": {"least": 0.02, "greatest": 0.12}}}, "ground_state": {"method": "r²SCAN+rVV10", "program": "dft", "energy_above_hull_meV_per_atom": 89, "magnetic_order": "none"}, "notes_on_the_results": {"notes": ["Relaxed in a learned potential, the crystal would itself distort in this face's cell. That may have lowered the surface energy by up to 0.03 J/m², so it isn't given as a value. The slab's free planes may have distorted too, so its other values are less sure.", "The surface energy isn't converged with thickness: a thinner slab gives 0.21 J/m².", "The surface stress isn't converged with thickness: a thinner slab gives -0.6 N/m.", "The remaining notes are on the crystal's structure and ground state.", "Another structure of this formula, one built by analogy with a form of Sb₂Te₂Se, in space group R-3m, whose strongest bonds, judged by their lengths, form layers, lies 13 meV per atom below the crystal."]}, "run_times": {"this_property": ["The learned potential PET-OMat, first guess at the structure, which DFT may not use (20 atoms): 12 s on 4 vCPUs (AMD EPYC).", "The learned potential PET-OMat, screening and relaxations of candidate slabs, 3 runs (at most 128 atoms): from 1.7 min (1 face) to 12 min (16 faces) on 16 vCPUs (AMD EPYC), summing to 16 min.", "r²SCAN+rVV10 relaxation in a fixed cell, 8 runs (cell with vacuum): from 28 s (40 atoms, 10 k-points, 5 steps) to 4.4 min (100 atoms, 6 k-points, 9 steps) on 16 vCPUs (AMD EPYC), summing to 13 min.", "r²SCAN+rVV10 single point, 13 runs: from 10 s (20 atoms, 72 k-points) to 96 s (100 atoms, 9 k-points, cell with vacuum) on 16 vCPUs (AMD EPYC), summing to 7.9 min.", "r²SCAN+rVV10 single point with band energies, 5 runs: from 10 s (20 atoms, 54 k-points, bands at 1 k-point) to 4.2 min (100 atoms, 9 k-points, bands at 12 k-points, cell with vacuum) on 16 vCPUs (AMD EPYC), summing to 9.8 min.", "r²SCAN+rVV10 single point with band energies (20 atoms, 32 k-points, bands at 1 k-point): 19 s on 4 vCPUs (AMD EPYC).", "HSE06 single point with band energies (20 atoms, 32 k-points, bands at 3 k-points): 56 s on 32 vCPUs (AMD EPYC).", "HSE06 single point, 2 runs (40 atoms, cell with vacuum): 67 s (4 k-points) and 1.7 min (6 k-points) on 16 vCPUs (AMD EPYC).", "Together these used 14 vCPU-hours.", "These runs were for 4 cuts of its faces together."]}}